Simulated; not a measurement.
{"formula": "CoRhCuGe", "space_group": "F-43m", "property": "relaxed structure and formation energy", "method": {"name": "r²SCAN", "program": "dft", "known_error": "On magnetic metals in our tests, it missed measured formation enthalpies by 0.08 eV per atom and volumes by 2% on average. Its competing phases and elements may have used any of our builds. Put on one zero, their energies agreed within 0.13 meV per atom in nine of ten, but about one magnetic run in fifty ended in another state."}, "notes": ["A learned potential took the relaxation's first steps, and DFT finished it. No distortion of lower symmetry was looked for, except any that an order of spins or orbitals brings, so the crystal may be unstable against one.", "The hull is built from a list of measured and predicted phases of these elements, in the same method. Most of those were relaxed by a learned potential and then loosely by DFT, which in a few left the potential's cell as it was.", "In our tests the cohesive energies of 22 transition metals missed by 0.4 eV per atom on average, and a compound carries its elements' errors in proportion.", "The states at the Fermi level are averaged over about 0.1 eV.", "Our list of phases has no other structure of this formula, so none was compared.", "r²SCAN puts the magnetic metals Cr, Fe and Co too low in energy beside many of their compounds, so one that has been made can seem unstable, most of all where that element is among its competing phases. In our tests, the formation energies of CoSb, Co₂P, Zr₂Co, HfCo₂, FeGe, FeSi and Cr₃Si lay about 0.1 to 0.2 eV per atom above measured ones, but those of Pt's alloys with Cr or Fe (CrPt₃, FePt, FePt₃ and Fe₃Pt) lay about as far below.", "r²SCAN can give a metal moments that are too large, or that the real one lacks, and can choose the wrong order."], "values": {"formation_energy_eV_per_atom": -0.157, "energy_above_hull_meV_per_atom": 122, "cohesive_energy_eV_per_atom": 4.64, "band_gap_eV": 0.0, "states_at_fermi_level_per_eV_per_atom": 0.32, "unenhanced_sommerfeld_coefficient_mJ_per_K2_per_mol_of_atoms": 0.75, "density_g_per_cm3": 9.93, "volume_Å3_per_atom": 12.46, "magnetic_order": "antiferromagnetic", "kind_of_order_is_decided_in_this_method": true, "net_moment_μB_per_formula_unit": 0.0, "dimensions_of_bonding": 3, "is_polar": false, "nearest_neighbours_Å": {"Co–Cu": 2.53, "Co–Ge": 2.53, "Rh–Cu": 2.53}, "neighbours": {"Co": "4 Cu at 2.53 Å, 4 Ge at 2.53 Å and 6 Rh at 2.92 Å", "Rh": "4 Cu at 2.53 Å, 4 Ge at 2.53 Å and 6 Co at 2.92 Å", "Cu": "4 Co at 2.53 Å, 4 Rh at 2.53 Å and 6 Ge at 2.92 Å", "Ge": "4 Co at 2.53 Å, 4 Rh at 2.53 Å and 6 Cu at 2.92 Å"}, "lowest_mixture_of_other_formulas": [{"formula": "RhGe", "space_group": "Pnma", "share_of_atoms": 0.5, "formation_energy_eV_per_atom": -0.558, "structure_is_from": "the Materials Project"}, {"formula": "Co", "share_of_atoms": 0.25}, {"formula": "Cu", "share_of_atoms": 0.25}], "energy_above_that_mixture_meV_per_atom": 122}, "structure": {"cell": {"a": 5.842}, "sites": [["Co", "4a", 0, 0, 0], ["Rh", "4b", 0.5, 0.5, 0.5], ["Cu", "4c", 0.25, 0.25, 0.25], ["Ge", "4d", 0.75, 0.75, 0.75]], "relaxed_in": "r²SCAN", "before_relaxation": {"source": "a calculated one from the Alexandria database", "space_group": "F-43m", "cell": {"a": 5.866}, "sites": [["Co", "4a", 0, 0, 0], ["Rh", "4b", 0.5, 0.5, 0.5], ["Cu", "4c", 0.25, 0.25, 0.25], ["Ge", "4d", 0.75, 0.75, 0.75]]}}, "notes_on_the_results": {"notes": ["The formation energy is relative to ferromagnetic fcc Co (lower in r²SCAN than its usual form), fcc Rh, fcc Cu and diamond Ge."]}, "run_times": {"relaxation_and_ground_state": ["The learned potential PET-OMat, first guess at the structure, which DFT may not use (4 atoms): 9 s on 4 vCPUs (AMD EPYC).", "r²SCAN single point, 7 runs: from 8 s (4 atoms, 6×6×6 k-mesh, spin-polarised) to 45 s (8 atoms, 864 k-points, spin-polarised) on 4 vCPUs (Intel Xeon), summing to 3.1 min.", "r²SCAN single point, 2 runs (16 atoms, spin-polarised): 24 s (256 k-points, light settings) and 31 s (432 k-points) on 16 vCPUs (Intel Xeon).", "r²SCAN relaxation (4 atoms, 9×9×9 k-mesh, spin-polarised, 5 steps): 43 s on 4 vCPUs (Intel Xeon).", "r²SCAN relaxation, 3 runs (spin-polarised, 5 steps): from 20 s (8 atoms, 864 k-points) to 54 s (16 atoms, 200 k-points) on 16 vCPUs (Intel Xeon), summing to 1.7 min.", "r²SCAN single point with band energies (8 atoms, 864 k-points, bands at 213 k-points, spin-polarised): 43 s on 16 vCPUs (Intel Xeon).", "Together these used 69 vCPU-minutes."]}}